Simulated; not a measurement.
{"formula": "Cs2Np2O7", "space_group": "C2/m", "property": "Mössbauer parameters", "of": {"nucleus": "237Np"}, "method": {"name": "r²SCAN", "program": "dft", "known_error": "In our tests its isomer shifts missed 6 measured ones by 6 mm/s on average, of a range of 92."}, "notes": ["The parameters are for atoms at rest. They are calculated with harder PAW data than usual. Velocities are for the γ ray of 59.54 keV. They are calculated without the U, on the structure and in the magnetic order that r²SCAN+U gave. The coupling is eQVzz, for the ground level's tabulated quadrupole moment Q of +3886 mb (Stone, IAEA, INDC(NDS)-0833, 2021).", "The isomer shift is against NpAl₂, from the density at the nucleus by a straight line that is fitted to the measured shifts of 6 sites. So few sites, of which only one is in a metal, make the known error itself unsure. The one of Np(VI) was missed by 16 mm/s when it was left out of the fit. We haven't compared this nucleus's calculated couplings with measured ones.", "Spin–orbit coupling is left out, which can move the gradients at and beside Np. In our tests it moved some heavy elements' by next to nothing, and Bi's in Bi₂Se₃ by over half.", "The gradients are those of the magnetic state, whose order, uneven filling of the orbitals or slight distortion can give a site a gradient or an asymmetry that the structure's symmetry forbids.", "The remaining notes are on the crystal's structure and ground state.", "The ground state's moments on neptunium are the spins alone, without the orbital moments that spin–orbit coupling brings. The real moments on neptunium, and their order, may be quite different, or they may vanish.", "With spin–orbit coupling a gap in r²SCAN+U is usually too narrow, so it needn't be nearer the real one than the gap without.", "r²SCAN+U can choose the wrong magnetic order, or give one to a crystal that really has none."], "caution": "The crystal's structure or ground state is in some doubt; see the notes after the results.", "structure": {"cell": {"a": 14.333, "b": 4.38, "c": 7.437, "beta": 113.66}, "sites": [["Cs", "4i", 0.4011, 0, 0.599], ["Np", "4i", 0.149, 0, 0.9914], ["O", "2a", 0, 0, 0], ["O", "4i", 0.0927, 0, 0.7237], ["O", "4i", 0.2036, 0, 0.2588], ["O", "4i", 0.3112, 0, 0.0032]], "relaxed_in": "r²SCAN+U (U = 1 eV on Np)", "starting_structure": "a guess, made by putting other elements into another crystal's structure, and relaxing or resizing it with learned potentials"}, "values": {"sites": {"Np": {"isomer_shift_mm_per_s": -52, "quadrupole_coupling_mm_per_s": null}}}, "ground_state": {"method": "r²SCAN+U", "program": "dft", "energy_above_hull_meV_per_atom": 0, "magnetic_order": "antiferromagnetic"}, "notes_on_the_results": {"notes": ["At Np the calculation gives a quadrupole coupling eQVzz of +152.48 mm/s, from Vzz = +77.9 towards a neighbouring O and η = 0.21, with Vzz in 10²¹ V/m².", "No quadrupole coupling is given as a value, since the f shell may be partly filled, and this calculation can't be relied on for which of its orbitals are filled.", "No hyperfine field is given, since at Np it usually comes mostly from the 5f electrons' orbital moment, which needs spin–orbit coupling.", "The remaining notes are on the crystal's structure and ground state.", "The electrons with a U may settle in several states, and this is the lowest that a search found in this cell."]}, "run_times": {"this_property": ["r²SCAN single point (11 atoms, 48 k-points, spin-polarised): 68 s on 4 vCPUs (Intel Xeon).", "r²SCAN single point (11 atoms, 200 k-points, spin-polarised): 51 s on 16 vCPUs (Intel Xeon).", "r²SCAN single point with electric field gradients (11 atoms, 200 k-points, spin-polarised, 800 eV cutoff): 3.0 min on 16 vCPUs (Intel Xeon).", "Together these used 67 vCPU-minutes."]}}